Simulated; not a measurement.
{"material": "amorphous Si₅₄Y₄₀B₆ oxynitride with 35% N", "nominal_atomic_percent": {"B": 2.39, "N": 21.04, "O": 39.07, "Si": 21.54, "Y": 15.96}, "how_its_cells_were_made": "The learned potential PET-MAD-S 1.6 cooled 6 melts of about 101 atoms (starting temperature 4000 to 4500 K) at 110 to 120 K/ps, with its pressure corrected to DFT's, to 45% of their starting temperature, and then to 300 K in a few ps. VASP, in r²SCAN+rVV10 without spin, then relaxed each glass's atoms and volume at 0 K. Springs kept the hot anions from pairing. So fast a quench leaves more disorder than a real glass has, and the composition may really crystallise or unmix.", "cell": "Number 1 of 6. One cell's values scatter about the glass's.", "atoms_in_the_cell": {"B": 3, "N": 21, "O": 39, "Si": 21, "Y": 16}, "structure": {"method": "A learned potential's quench, last relaxed in r²SCAN+rVV10 by our DFT code.", "cubic_cell_side_angstrom": 10.903, "positions_angstrom": {"B": [[6.19, 10.27, 2.83], [0.53, 9.56, 4.24], [4.68, 0.45, 0.86]], "N": [[7.89, 2.2, 3.91], [4.49, 2.32, 3.86], [2.23, 2.7, 0.45], [1.55, 7.93, 10.18], [10.76, 10.21, 3.18], [7.58, 10.24, 3.31], [4.82, 6.4, 3.36], [2.19, 5.12, 10.71], [5.86, 0.15, 1.66], [6.89, 4.48, 2.98], [4.28, 3.79, 9.27], [1.82, 1.91, 3.11], [5.83, 8.52, 8.69], [0.75, 0.4, 0.88], [8.31, 8.39, 9.95], [4.86, 0.63, 10.36], [6.14, 5.06, 5.66], [5.19, 9.43, 3.53], [2.75, 4.5, 2.67], [6.89, 2.71, 9.7], [7.22, 7.11, 3.58]], "O": [[5.73, 7.76, 5.93], [10.57, 1.38, 7.46], [10.64, 8.75, 5.09], [10.66, 2.8, 5.18], [8.05, 9.17, 7.31], [2.04, 2.78, 8.7], [9.29, 0.33, 5.17], [7.45, 6.6, 7.67], [1.81, 5.82, 7.63], [9.23, 10.35, 0.84], [0.3, 4.36, 1.66], [2.42, 3.78, 5.14], [2.13, 6.6, 4.15], [10.5, 8.34, 1.48], [0.7, 8.79, 7.7], [5.97, 7.89, 1.44], [4.39, 2.57, 6.74], [3.45, 0.44, 1.54], [10.01, 10.48, 9.25], [9.02, 3.07, 1.86], [2.04, 10.59, 9.03], [5.45, 4.04, 0.79], [6.69, 5.26, 9.86], [10.67, 3.98, 7.5], [4.77, 6.2, 7.71], [8.44, 2.98, 6.96], [4.12, 7.11, 10.18], [9.43, 4.75, 3.82], [3.86, 10.67, 6.29], [0.0, 6.17, 5.99], [1.84, 9.64, 4.59], [5.95, 0.73, 8.0], [3.18, 8.34, 8.03], [10.06, 3.23, 10.3], [2.81, 6.98, 1.59], [9.06, 5.4, 0.49], [7.46, 0.0, 9.98], [6.62, 0.56, 5.44], [10.12, 6.07, 8.65]], "Si": [[6.11, 6.4, 6.67], [7.5, 8.11, 8.42], [8.34, 3.72, 3.31], [3.18, 6.16, 2.97], [5.74, 3.91, 10.07], [5.72, 7.88, 3.11], [3.0, 3.07, 3.77], [6.31, 5.67, 4.06], [9.84, 4.0, 0.8], [4.48, 7.53, 8.64], [10.73, 10.0, 1.51], [2.78, 3.6, 9.93], [6.33, 1.14, 9.52], [10.04, 2.69, 6.67], [1.9, 4.2, 1.23], [2.62, 6.81, 10.86], [1.83, 8.98, 8.87], [0.21, 5.55, 7.48], [2.04, 1.3, 1.5], [7.86, 0.57, 4.42], [8.82, 10.03, 10.21]], "Y": [[6.79, 5.84, 1.12], [1.69, 7.77, 5.99], [3.62, 0.09, 4.16], [10.43, 1.5, 3.44], [5.98, 9.34, 10.82], [3.45, 4.37, 7.09], [8.99, 8.53, 3.48], [8.5, 4.27, 8.86], [10.29, 7.18, 10.52], [5.82, 9.81, 6.54], [0.48, 1.37, 9.63], [9.98, 10.15, 6.99], [0.59, 4.83, 4.33], [5.95, 2.48, 2.27], [3.7, 1.04, 8.09], [6.31, 2.66, 5.93]]}}, "density": {"method": "The volume that VASP's r²SCAN+rVV10 gave after the learned potential's quench.", "known_error": "It was 4% from the measured density (root mean square) in 45 oxide glasses and dense films.", "g_per_cm3": 3.8}, "thermal_conductivity": {"method": "Calculated by the harmonic theory of Allen and Feldman, in r²SCAN+rVV10 without spin, by our plane-wave PAW DFT code. That relaxed the cell's atoms again at its volume, to 0.003 eV/Å, and found its force constants by perturbation theory, at 500 eV and Γ. They were interpolated to 4×4×4 wavevectors, with the long-ranged forces of the Born charges. A mode's diffusivity sums its couplings to the others by the heat flux, and we gave that sum's delta function a Gaussian's standard deviation of 1.4 meV, which is four spacings of the lower half of the modes. The modes have Bose–Einstein statistics, and the structure is frozen at every temperature. Anharmonicity, the long free paths of sound waves, any electrons' heat and a film's interfaces are left out.", "known_error": "It usually reads low, and it failed its check on films. For about 55 bulk oxide glasses at room temperature, it gave a median 0.8 of the measured value, and 0.65 to 1.1 for eight in ten. About a quarter of those were measured as diffusivities, which we multiplied by our own heat capacities. For 19 oxide and nitride films the median was 0.8 too, but that range was 0.5 to 1.6, and it predicted the changes between one laboratory's films no better than assuming none. In–Zn and In–Ga–Zn oxides read 0.45 to 0.75, and no oxide of Hf or Zr could be checked. Other temperatures are nearly unchecked, and the cold values can be much lower still, as Si₃N₄'s was at 100 K.", "at_300_k_w_per_m_k": 0.77, "along_x_y_and_z_at_300_k_w_per_m_k": [0.763, 0.766, 0.781], "by_temperature_w_per_m_k": {"100 K": 0.397, "150 K": 0.543, "200 K": 0.644, "250 K": 0.716, "300 K": 0.77, "400 K": 0.842, "500 K": 0.886, "600 K": 0.914}}, "dielectric_response": {"method": "Perturbation theory in r²SCAN+rVV10 by our DFT code, on a shifted 2×2×2 mesh, with the ions' part from the harmonic modes at Γ. One soft mode can dominate that part in a cell.", "known_error": "These weren't themselves checked against measurements. In 356 oxide cells both constants were a median 2% above those of a method in VASP, whose static constant erred by about 25% against measured oxides. That one was 1.6 to 1.8 times too high for five of nine films with much La or Zr, and only 0.4 to 0.6 of the four highest measured constants, those of Nb₂O₅, SrTa₂O₆, LaLuO₃ and a bismuth borate.", "electronic_dielectric_constant": 3.57, "static_dielectric_constant": 12.2, "mean_born_charges_e": {"B": 1.96, "N": -2.42, "O": -2.08, "Si": 3.17, "Y": 3.71}}, "run_times": ["r²SCAN+rVV10 relaxation, perturbation theory with a field and Allen–Feldman sums in our DFT code (100 atoms): 440 s on 16 vCPUs (AMD EPYC)."]}